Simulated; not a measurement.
{"formula": "RbK4H5", "space_group": "C2/m", "property": "electric field gradients and quadrupole couplings", "method": {"name": "r²SCAN", "program": "dft", "known_error": "In our tests on 74 crystals, 83 quadrupole couplings of various elements lay typically 10% from the measured ones, and within 25% four times in five, though small ones can be far off."}, "notes": ["The gradients are for atoms at rest. Vzz is the tensor's principal value of largest size. A coupling is the size of eQVzz/h, for the isotope's tabulated quadrupole moment Q (Stone, IAEA, INDC(NDS)-0833, 2021). A site's number counts its element's sites in the structure's order.", "Our tests had no ²H.", "The remaining notes are on the crystal's structure and ground state.", "The gap in r²SCAN is typically 20 to 30% too narrow, by our tests."], "values": {"sites": {"Rb": {"Vzz_1e21_V_per_m2": 1.37, "asymmetry": 0.45, "isotope": "87Rb", "quadrupole_coupling_size_MHz": 4.42, "highest_NQR_line_MHz": 2.29}, "K1": {"Vzz_1e21_V_per_m2": 0.45, "asymmetry": 0.41, "Vzz_axis": "at 69° to the line to its nearest atom, an H", "isotope": "39K", "quadrupole_coupling_size_MHz": 0.651, "highest_NQR_line_MHz": 0.335}, "K2": {"Vzz_1e21_V_per_m2": -0.32, "asymmetry": 0.79, "Vzz_axis": "at 33° to the line to its nearest atom, an H", "isotope": "39K", "quadrupole_coupling_size_MHz": 0.47, "highest_NQR_line_MHz": 0.258}, "H1": {"Vzz_1e21_V_per_m2": 0.0}, "H2": {"Vzz_1e21_V_per_m2": 0.016, "asymmetry": 0.06, "isotope": "2H", "quadrupole_coupling_size_MHz": 0.0011, "highest_NQR_line_MHz": 0.0008}, "H3": {"Vzz_1e21_V_per_m2": -0.017, "asymmetry": 0.09, "isotope": "2H", "quadrupole_coupling_size_MHz": 0.0012, "highest_NQR_line_MHz": 0.0009}}}, "structure": {"cell": {"a": 13.44, "b": 4.047, "c": 9.935, "beta": 119.48}, "sites": [["Rb", "2a", 0, 0, 0], ["K", "4i", 0.1994, 0, 0.7974], ["K", "4i", 0.3998, 0, 0.5968], ["H", "2c", 0, 0, 0.5], ["H", "4i", 0.203, 0, 0.3066], ["H", "4i", 0.3954, 0, 0.106]], "relaxed_in": "r²SCAN", "starting_structure": "a calculated one from the Alexandria database"}, "ground_state": {"method": "r²SCAN", "program": "dft", "energy_above_hull_meV_per_atom": 3, "magnetic_order": "none"}, "notes_on_the_results": {"notes": ["At H1, Vzz is under 0.005 in size, and is counted as zero."]}, "run_times": {"this_property": ["r²SCAN single point with electric field gradients (10 atoms, 180 k-points): 18 s on 4 vCPUs (Intel Xeon)."]}}